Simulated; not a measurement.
{"property": "XPS core-level shifts at a defect", "host": "4H-SiC", "formula": "SiC", "space_group": "P6_3mc", "defect": "N on a site of C next to an interstitial O", "symbol": "N_C–O_i(-1)", "charge": -1, "series": ["Core-level shifts of O in 4H-SiC", "Core-level shifts of N in 4H-SiC", "Core-level shifts of the host's atoms around a guest on a site of C next to an interstitial O in 4H-SiC"], "method": "Every value is calculated by DFT, and not measured, in the plane-wave PAW program VASP 6.6.1. The cell has 160 sites, on a lattice from r²SCAN in our DFT code, with one mean-value k-point, a cutoff of 410 eV and the PAW files C, N, O and Si_GW. The start is the lowest state of this charge in an earlier search of many sites, shapes and spins, in r²SCAN and HSE06. Its relaxation is in the meta-GGA r²SCAN, as a closed shell. That state's bonds, charges and core levels are used to choose at most three atoms, within 5.5 Å of the defect. On that structure, r²SCAN, the screened hybrid HSE06 and the GGA PBEsol give each one's binding energy as the difference of two total energies (ΔSCF), without and with a whole core hole. Its electron leaves the cell, the valence electrons relax, and the atoms and the other core electrons are held. The hole has no spin, and there is no spin–orbit coupling. Such an energy holds a constant of the PAW file, so only its shift is given, from a reference in the same supercell. Our own code aligns each cell with the perfect one by its far atoms' core levels, and takes out the potential of a charged defect's images, as Kumagai and Oba's point charges (Phys. Rev. B 89, 195205) in the crystal's calculated static permittivity. Bader charges are from critic2, with the smooth valence density summed in the whole density's basins, so they can differ from all-electron ones. The warm-ups start from neutral atoms' density, which in a charged cell draws a harmless warning from VASP's mixer (BRMIX).", "definitions": "A positive shift is to a higher binding energy. It's that between two peaks of one sample, with one Fermi level, in the limit of few defects. A defect that moves the Fermi level also moves all the peaks together, which isn't counted. A charged defect's own potential is counted, with no screening by free carriers or by a nearby defect of the other sign. The initial-state part is from the Kohn–Sham core level in the ground state, and the screening part is the rest, which is negative where the electrons screen the hole better than at the reference. The final state is the one that an SCF with a closed shell reached, and there are no satellites, widths or intensities. Few atoms lie beside a dilute defect, so a shift doesn't show that its peak could be seen. A small v is a vacancy.", "lab_check": "This method missed its lab check, whose mark was a mean miss of 25%. On 36 shifts of a host's atom with one or two known bonds changed, r²SCAN's mean miss was 0.63 eV, or 56% of the measured shifts' mean size (59% in HSE06 and 52% in PBEsol). Of the 34 that were measured at 0.3 eV or more, it gave 33 the right sign and 1 almost no shift, but it gave the smaller shift of Si–H in silicon the wrong sign. All are lines of O, C, Si, Ge or As, so no metal's line was checked, and none was measured at a lone defect in a bulk crystal. They are of the same bond at a surface, at an interface or in a film, where its strain, screening and charge differ. Our shift was too large in 13 of the 14 where our defect was charged (mostly O–H), and too small in 15 of the 22 where it was neutral. On 6 shifts between two forms of a guest, mostly in heavily doped or implanted samples, r²SCAN's mean miss was 2.55 eV (89%), with every sign right. Most of that miss is from two shifts in SiO₂ between forms of opposite charge, which it made about 2.5 times too large.", "known_error": "In our tests in r²SCAN, a cell about twice as large moved 35 shifts at 16 charged defects by a mean 0.02 eV (1.5% of their mean size) and at most 0.08, and 12 shifts at 6 neutral ones by a mean 0.04 eV (6%) and at most 0.15, at a deep defect in silicon. A cutoff of 600 eV with harder PAW files for the light elements moved 20 shifts by a mean 0.01 eV (0.7%). Like atoms' core levels in the perfect cells differ by up to 0.04 eV, and mostly by under 0.01, so a shift of under 0.1 eV means little. Searching 61 defects again, with three times the random moves, found a lower state at 7 of their 183 stable charges (4%).", "notes": ["In our tests on a few gas molecules, the frozen core of this PAW file for Si made Si 2p shifts about 10% larger than all-electron ΔSCF's in PySCF with bonds to F or Cl, and about 20% with bonds to O."], "lines": [{"line": "O 1s", "atom": "O1", "which": "the defect's own O", "neighbours_in_r²SCAN": "3 Si at 1.69 to 1.77 Å", "Bader_charge_in_r²SCAN_e": -1.7, "against": "the line of O_C(+2) in the same crystal", "shift_eV": {"r²SCAN": -4.43, "HSE06": -4.46, "PBEsol": -4.13}, "agreement_between_methods": "The three methods agree on the sign. They span 0.33 eV, or 8% of their mean size.", "parts_in_r²SCAN_eV": {"initial_state": -5.41, "screening": 0.98}, "alignment_and_images_included_in_r²SCAN_eV": -0.96, "reference_sites_in_r²SCAN": [{"neighbours": "4 Si at 2.00 to 2.02 Å", "Bader_charge_e": -1.66}]}, {"line": "N 1s", "atom": "N2", "which": "the defect's own N", "neighbours_in_r²SCAN": "4 Si at 1.76 to 2.07 Å and 1 O at 2.23 Å", "Bader_charge_in_r²SCAN_e": -2.26, "against": "the line of N_C(+1) in the same crystal", "shift_eV": {"r²SCAN": -2.01, "HSE06": -2.04, "PBEsol": -1.91}, "agreement_between_methods": "The three methods agree on the sign. They span 0.13 eV, or 7% of their mean size.", "parts_in_r²SCAN_eV": {"initial_state": -2.03, "screening": 0.02}, "alignment_and_images_included_in_r²SCAN_eV": -0.63, "reference_sites_in_r²SCAN": [{"neighbours": "4 Si at 1.91 to 1.92 Å", "Bader_charge_e": -2.29}]}, {"line": "Si 2p", "atom": "Si3", "which": "the Si whose bonds the defect changes most, or one of several such, which is on or near a site of its own, 1.7 Å from the nearest part of the defect", "neighbours_in_r²SCAN": "1 O at 1.69 Å, 3 C at 1.92 to 1.94 Å and 1 N at 2.07 Å", "Bader_charge_in_r²SCAN_e": 2.81, "against": "the line of Si on the same kind of site in the perfect crystal", "shift_from_the_mean_line_of_all_its_sites_eV": {"r²SCAN": 0.07, "HSE06": 0.08, "PBEsol": 0.03}, "agreement_between_methods": "The three methods agree that it's within 0.1 eV of zero. They span 0.05 eV.", "parts_in_r²SCAN_eV": {"initial_state": 0.03, "screening": 0.02}, "alignment_and_images_included_in_r²SCAN_eV": -0.29, "reference_sites_in_r²SCAN": [{"share": 0.5, "neighbours": "4 C at 1.88 to 1.89 Å", "Bader_charge_e": 2.74, "shift_from_the_mean_eV": -0.02}, {"is_this_atom's": true, "share": 0.5, "neighbours": "4 C at 1.89 to 1.90 Å", "Bader_charge_e": 2.73, "shift_from_the_mean_eV": 0.02}]}], "structure_in_r²SCAN": {"shape": "One O lies between the sites, with 3 Si at 1.69 to 1.77 Å. One N lies on a 4-fold site of C, with 4 Si at 1.76 to 2.07 Å and 1 O at 2.23 Å. Those two atoms are 2.23 Å apart. The site of C that holds N is of kind 2 of 2, which has 4 Si at 1.89 Å in the perfect crystal.", "largest_force_eV_per_Å": 0.03, "triplet_above_the_closed_shell_at_this_structure_and_k_point_eV": 2.96, "nearest_and_most_shifted_atoms": {"columns": "atom, x, y and z (Å from the defect's middle), Bader charge (e), and initial-state shift (eV; C 1s, N 1s, O 1s and Si 2p) from its own site in the perfect crystal, or for one of the defect's own atoms from its reference", "rows": ["O1 -0.828 0.477 0.572 -1.70 -5.41", "N2 0.828 -0.476 -0.572 -2.26 -2.03", "Si3 0.533 1.408 0.227 +2.81 +0.03", "Si4 -0.953 -1.169 0.227 +2.81 +0.03", "Si5 2.218 -1.280 0.161 +2.81 -0.08", "Si6 -2.329 1.343 0.201 +2.78 -0.47", "Si7 0.675 -0.391 -2.347 +2.81 +0.01", "C8 -0.903 2.465 -0.514 -2.70 -1.14", "C9 -2.588 -0.453 -0.517 -2.70 -1.14", "C10 -0.907 -1.327 2.140 -2.69 -0.60", "C11 0.695 1.450 2.141 -2.69 -0.59", "C12 -2.476 1.428 2.125 -2.69 -0.61", "Si13 0.624 -0.359 2.714 +2.71 -0.29", "Si14 -2.443 -0.371 2.712 +2.71 -0.35", "Si15 -0.903 2.301 2.713 +2.71 -0.35", "C16 2.179 -3.040 -0.441 -2.75 -0.32", "Si17 -0.910 4.135 0.177 +2.75 -0.65", "Si18 -4.038 -1.282 0.175 +2.75 -0.65", "C19 -3.962 2.286 -0.429 -2.71 -0.60"]}, "references": {"N_C(+1)": "One N lies on a 4-fold site of C, with 4 Si at 1.91 to 1.92 Å. The site of C that holds N is of kind 1 of 2, which has 4 Si at 1.88 to 1.90 Å in the perfect crystal.", "O_C(+2)": "One O lies on a 4-fold site of C, with 4 Si at 2.00 to 2.02 Å. The site of C that holds O is of kind 1 of 2, which has 4 Si at 1.88 to 1.90 Å in the perfect crystal."}, "primitive_cell_Å": ["3.0779 0.0000 0.0000", "-1.5390 2.6655 0.0000", "0.0000 0.0000 10.0772"], "supercell_matrix": [[0, 4, 0], [2, -1, -1], [-5, -2, 0]], "nearest_image_Å": 12.3}, "run_times": ["r²SCAN relaxation in VASP, with core levels and a triplet's single point, 3 runs (160 to 161 atoms): 338 to 726 s each on 16 vCPUs (AMD EPYC, Intel Xeon).", "r²SCAN relaxation of the perfect cell in VASP, with core levels and Bader charges (160 atoms): 369 s on 16 vCPUs (AMD EPYC).", "r²SCAN single point in VASP, and its Bader charges in critic2, 4 runs (160 to 161 atoms): 180 to 310 s each on 16 vCPUs (AMD EPYC).", "r²SCAN single points without a core hole and with each, in VASP, from a semilocal warm-up, 5 runs (160 to 161 atoms): 234 to 752 s each on 16 vCPUs (AMD EPYC, Intel Xeon).", "HSE06 single point without a core hole, in VASP, from a semilocal warm-up, 4 runs (160 to 161 atoms): 651 to 749 s each on 16 vCPUs (AMD EPYC).", "HSE06 single point with a core hole, in VASP, from a semilocal warm-up, 9 runs (160 to 161 atoms): 397 to 838 s each on 16 vCPUs (AMD EPYC).", "PBEsol single points without a core hole and with each, in VASP, from a semilocal warm-up, 5 runs (160 to 161 atoms): 113 to 380 s each on 16 vCPUs (AMD EPYC).", "PBEsol single point without a core hole, in VASP, from a semilocal warm-up (160 atoms): 72 s on 16 vCPUs (AMD EPYC)."]}